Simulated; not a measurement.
{"formula": "Sc6C2S", "space_group": "P-31m", "property": "orbital make-up of the electronic states", "method": {"name": "r²SCAN, with Löwdin's projections of the states", "program": "our DFT code", "known_error": "In our tests on 61 crystals, our DFT code and VASP agreed within 0.05 eV on a centre and 1 point on a share nine times in ten, but another choice of orbitals often changes a share by 10 to 60% of itself, and typically moves a centre by 0.1 eV, or by 0.3 for an early metal's d and 0.7 for a metal's p."}, "notes": ["Our DFT code projects the states on free atoms' orbitals, made orthogonal by Löwdin's method, and our own script averages over energy, so counts and shares are approximate.", "A shell's centre is the mean energy of the middle 80% of its filled states, over all its element's atoms, and its marks are the means around their 10% and 90% points. Its count includes its share of the bonds, so a formally empty shell has one too.", "Energies are from the Fermi level, and states are counted down to −17 eV. A shell may have gaps between its marks, so its centre is a mean and needn't be a level. Weight in a distant band can pull a mark far out, and the centre too.", "Densities of states are of both spins, and are converged to about 5%, except beside narrow peaks and in dips. Those at the Fermi level are averaged over about 0.1 eV, so beside a steep edge they take in its tail.", "The rest of the states lies in shells that aren't named, such as most elements' outer s, or in no orbital, as between the atoms. Most metals' empty p shells aren't projected on, so their neighbours' counts and shares take in part of that weight.", "The d shell of Sc is wide enough to take in part of the neighbours' states, so its weight in the filled states and at the Fermi level can be too high."], "caution": "The crystal's structure or ground state is in some doubt; see the notes after the results.", "structure": {"cell": {"a": 5.929, "c": 5.611}, "sites": [["Sc", "6k", 0.3644, 0, 0.2314], ["C", "2c", "1/3", "2/3", 0], ["S", "1a", 0, 0, 0]], "relaxed_in": "r²SCAN", "starting_structure": "a calculated one from the Alexandria database"}, "values": {"filled_shells": {"Sc 3d": {"electrons_per_atom": 1.8, "centre_eV": -1.93, "lower_mark_eV": -6.8, "upper_mark_eV": -0.2}, "C 2p": {"electrons_per_atom": 3.5, "centre_eV": -2.46, "lower_mark_eV": -3.5, "upper_mark_eV": -1.5}, "S 3p": {"electrons_per_atom": 4.7, "centre_eV": -5.35, "lower_mark_eV": -5.6, "upper_mark_eV": -3.6}}, "states_at_the_fermi_level_per_eV_per_atom": 0.7, "mean_states_per_eV_per_atom_in_ranges_from_the_fermi_level": {"−1.5 to 0 eV": 0.57, "−0.3 to 0 eV": 0.56, "0 to 0.3 eV": 0.53, "0 to 1.5 eV": 0.71}, "shares_at_the_fermi_level_percent": {"Sc 3d": 88, "C 2p": 3, "the rest": 9}, "states_at_the_fermi_level_per_eV_per_atom_of_its_element": {"Sc 3d": 0.92, "C 2p": 0.098, "S 3p": 0.015}}, "ground_state": {"method": "r²SCAN", "program": "our DFT code", "energy_above_hull_meV_per_atom": 50, "magnetic_order": "antiferromagnetic"}, "notes_on_the_results": {"notes": ["Within 1.5 eV of the Fermi level the density of states, per eV and atom and averaged over about 0.1 eV, is highest (1.27) at +0.85 eV. It stays above half of that from +0.68 to +1.33 eV. Within 1.5 eV of the Fermi level it is lowest (0.18) at the lower end of that range.", "The remaining notes are on the crystal's structure and ground state.", "Only some starts reach its moments, and DFT often gives such a metal moments that the real one lacks, so this one's may not be real."]}, "run_times": {"this_property": ["Our DFT code, r²SCAN single point with density of states (9 atoms, 7×7×7 k-mesh, 2,028-point k-mesh for the density of states, spin-polarised): 62 s on 16 vCPUs (AMD EPYC)."]}}